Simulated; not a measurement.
{"formula": "Na3Y2US6", "space_group": "C2/m", "property": "Bader charges", "method": {"name": "r²SCAN, with Bader's analysis of the density", "program": "our DFT code", "known_error": "In our tests on over 100 crystals, our DFT code's and VASP's mean charges of an element differed by 0.01 e in the median, and by about 0.3 e at most, in perchlorates, where our DFT code's match a calculation with all the electrons."}, "notes": ["A Bader charge is not an oxidation state: in a salt it's usually smaller, and in an alloy it also counts how the atoms share the space.", "Our own script averages the atoms' charges, and gives any maximum of the density on a bond between two like atoms of a non-metal or metalloid to those atoms.", "The values leave out spin–orbit coupling.", "The remaining notes are on the crystal's structure and ground state.", "A partly filled 5f shell has several states in r²SCAN, and a calculation can end in one that is up to 0.1 eV per atom above the lowest, with another gap and another ranking of the magnetic orders.", "The ground state's moments on uranium are the spins alone, without the orbital moments that spin–orbit coupling brings. The real moments on uranium, and their order, may be quite different, or they may vanish.", "r²SCAN puts the filled 5f levels of uranium too high and the empty ones too low, so the real gap may be much wider than r²SCAN's.", "With spin–orbit coupling a gap in r²SCAN is usually too narrow, so it needn't be nearer the real one than the gap without.", "r²SCAN can choose the wrong magnetic order, or give one to a crystal that really has none."], "structure": {"cell": {"a": 6.962, "b": 12.059, "c": 7.028, "beta": 109.28}, "sites": [["Na", "2a", 0, 0, 0], ["Na", "4g", 0, 0.3329, 0], ["Y", "4h", 0, 0.1667, 0.5], ["U", "2d", 0, 0.5, 0.5], ["S", "4i", 0.2368, 0, 0.7312], ["S", "8j", 0.2469, 0.3299, 0.7302]], "relaxed_in": "r²SCAN", "starting_structure": "a calculated one from the Alexandria database"}, "values": {"mean_charges_e": {"Na": 0.87, "Y": 2.02, "U": 1.94, "S": -1.43}, "mean_basin_volumes_Å3": {"Na": 9.4, "Y": 14.5, "U": 21.1, "S": 33.3}}, "ground_state": {"method": "r²SCAN", "program": "our DFT code", "energy_above_hull_meV_per_atom": 8, "magnetic_order": "antiferromagnetic"}, "run_times": {"this_property": ["Our DFT code, r²SCAN single point with Bader charges (24 atoms, 90 k-points, spin-polarised): 4.9 min on 16 vCPUs (Intel Xeon)."]}}